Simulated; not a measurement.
{"formula": "Fe2WAl", "space_group": "Fm-3m", "property": "magnetic ground state among collinear orders", "method": {"name": "r²SCAN", "program": "dft", "known_error": "On metals of V to Ni other than oxides and halides in our tests, it told rightly whether a magnet has a net moment or is an antiferromagnet in 82 of 96, made strong magnets' net moments 14% too large on average, and gave moments to 13 of 22 that have no magnetic order. Its competing phases and elements may have used any of our builds. Put on one zero, their energies agreed within 0.13 meV per atom in nine of ten, but about one magnetic run in fifty ended in another state."}, "notes": ["The moments are spins alone, and a site's is that within a sphere whose radius is about 0.4 of its atom's shortest bond.", "The values with spin–orbit coupling rest on a further run, with no atom moved and the spins started along c. All the others leave it out.", "r²SCAN puts the magnetic metals Cr, Fe and Co too low in energy beside many of their compounds, so one that has been made can seem unstable, most of all where that element is among its competing phases.", "Plain r²SCAN's moments in the antiferromagnetic metals that we tested were about right where the measured ones are large, but 1 to 2 μB too high where those are about 2 μB or less. Plain r²SCAN also gives moments, small or large, to many metals that have no magnetic order."], "caution": "Some of these results are doubtful; see the notes after them.", "values": {"magnetic_order": "antiferromagnetic", "kind_of_order_is_decided_in_this_method": true, "net_moment_μB_per_formula_unit": 0.0, "site_moments_μB": {"Fe": [1.86, -1.86]}, "with_spin_orbit": {"sizes_of_spin_moments_μB": {"Fe": 1.85}}, "without_it_on_the_same_k_points": {"sizes_of_spin_moments_μB": {"Fe": 1.86}}, "list_of_orders": [{"order": "the ground state's order (spins opposed in 1/3 of the Fe–Fe pairs at 2.91 Å)", "energy_meV_per_magnetic_atom": -150}, {"order": "spins opposed in half of the Fe–Fe pairs at 2.91 Å", "energy_meV_per_magnetic_atom": -63}, {"order": "spins opposed in 2/3 of the Fe–Fe pairs at 2.91 Å (1.2 μB on Fe)", "energy_meV_per_magnetic_atom": -25}, {"order": "spins opposed in half of the Fe–Fe pairs at 2.91 Å (1.2 μB on Fe)", "energy_meV_per_magnetic_atom": -5.2}, {"order": "parallel spins (0.7 μB on Fe)", "energy_meV_per_magnetic_atom": 0}, {"order": "spins opposed in all of the Fe–Fe pairs at 2.91 Å (1.2 μB on Fe)", "energy_meV_per_magnetic_atom": 56}]}, "structure": {"cell": {"a": 5.888}, "sites": [["Fe", "8c", 0.25, 0.25, 0.25], ["W", "4a", 0, 0, 0], ["Al", "4b", 0.5, 0.5, 0.5]], "relaxed_in": "r²SCAN", "starting_structure": "a calculated one from the Materials Project"}, "ground_state": {"method": "r²SCAN", "program": "dft", "energy_above_hull_meV_per_atom": 64}, "notes_on_the_results": {"notes": ["By their coarse meshes of k-points, the list's energies can be several meV off.", "Spins are opposed in 1/3 of the Fe–Fe pairs at 2.94 Å and in 2/3 at 4.16 Å. The spins form alternating (100) layers, 2.9 Å apart.", "This is the lowest state found from 13 collinear starts. The list's distances and energies, per Fe, are from rougher runs with fewer k-points, on the structure relaxed from parallel spins. With the two compared states relaxed and with the full k-points, this state lies 180 meV per Fe below parallel spins. The list leaves out the state without moments, which lies at +131.", "In its magnetic order, a distortion strains the crystal by up to 1.8%, which is averaged out in the structure that is given."]}}